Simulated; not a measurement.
{"formula": "Pd4CuAl", "space_group": "C2/m", "property": "electric field gradients and quadrupole couplings", "method": {"name": "r²SCAN", "program": "our DFT code", "known_error": "In our tests on 74 crystals, 83 quadrupole couplings of various elements lay typically 10% from the measured ones, and within 25% four times in five, though small ones can be far off."}, "notes": ["The gradients are for atoms at rest. Vzz is the tensor's principal value of largest size. A coupling is the size of eQVzz/h, for the isotope's tabulated quadrupole moment Q (Stone, IAEA, INDC(NDS)-0833, 2021). A site's number counts its element's sites in the structure's order."], "caution": "Some of these results are doubtful; see the notes after them.", "structure": {"cell": {"a": 10.619, "b": 2.88, "c": 5.714, "beta": 105.67}, "sites": [["Pd", "4i", 0.3464, 0, 0.1765], ["Pd", "4i", 0.3464, 0, 0.67], ["Cu", "2a", 0, 0, 0], ["Al", "2c", 0, 0, 0.5]], "relaxed_in": "r²SCAN", "starting_structure": "a calculated one from the Alexandria database"}, "values": {"sites": {"Pd1": {"Vzz_1e21_V_per_m2": 3.69, "asymmetry": 0.61, "isotope": "105Pd", "quadrupole_coupling_size_MHz": 58.8, "highest_NQR_line_MHz": 16.6}, "Pd2": {"Vzz_1e21_V_per_m2": 3.44, "asymmetry": 0.34, "isotope": "105Pd", "quadrupole_coupling_size_MHz": 54.9, "highest_NQR_line_MHz": 16.1}, "Cu": {"Vzz_1e21_V_per_m2": 1.13, "asymmetry": 0.26, "Vzz_axis": "towards a neighbouring Al", "isotope": "63Cu", "quadrupole_coupling_size_MHz": 6.04, "highest_NQR_line_MHz": 3.05}, "Al": {"Vzz_1e21_V_per_m2": -0.42, "asymmetry": 0.18, "isotope": "27Al", "quadrupole_coupling_size_MHz": 1.5, "highest_NQR_line_MHz": 0.449}}}, "ground_state": {"method": "r²SCAN", "program": "our DFT code", "energy_above_hull_meV_per_atom": 8, "magnetic_order": "none"}, "notes_on_the_results": {"notes": ["At Cu, a coarser mesh of k-points changes the gradient by 7%.", "By Löwdin's projections, Cu's d orbitals hold 9.75 electrons, and dxy + dx²−y² − (dxz + dyz)/2 − dz² is +0.03, with z along the axis of Vzz. These counts move charge from anions to cations, so they compare only between sites with like neighbours, and to about 0.03 electron. A positive imbalance makes Vzz more positive, but uneven p orbitals, which aren't counted, often outweigh it.", "The gradient at Pd1 and Pd2 is what is left of large parts that cancel. In our repeats of gradients over 0.3 × 10²¹ V/m² that passed our other checks, our DFT code's and VASP's sizes differed by over a quarter at 3 of 36 sites of Pd and 12 of 55 of Pt.", "At Pd1, Pd2 and Al, a coarser mesh of k-points may change the gradient by up to a quarter, or by 0.04 × 10²¹ V/m² where it is small.", "The remaining notes are on the crystal's structure and ground state.", "The crystal lies 8 meV per atom above another structure of this formula, one built by analogy with a form of Pd₄CuGa, in space group Cmmm."]}, "run_times": {"this_property": ["Our DFT code, r²SCAN single point with electric field gradients, 2 runs (6 atoms): 13 s (2,304 k-points) and 39 s (4,752 k-points) on 16 vCPUs (AMD EPYC).", "Our DFT code, r²SCAN single point (6 atoms, 1,125 k-points): 45 s on 4 vCPUs (AMD EPYC).", "Together these used 17 vCPU-minutes."]}}